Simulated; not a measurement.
{"formula": "Zr2RhAs", "space_group": "Amm2", "property": "optical response and colour of a metal", "method": {"name": "r²SCAN", "program": "dft", "known_error": "In our tests on 21 metals, its reflectance near 633 nm missed the measured one by 4 percentage points in the median, but by 19 to 28 in copper, TiN and AuAl₂, and in an earlier test by 38 in VN."}, "notes": ["The spectrum is that of independent particles, without local fields or spin–orbit coupling. The free electrons' damping isn't calculated, but taken as 0.1 eV. The transitions between bands are smeared by 0.1 eV, and their lifetimes, which would smooth peaks and dips, are left out.", "A reflectance is a flat surface's at normal incidence, and the colour is that of its mirror reflection in daylight. They and ε are means over polarisations. The film is free-standing and has that mean ε, and the sunlight is AM1.5G. The sphere is far smaller than the wavelength, and a value for a range is a mean over photon energy.", "The lowest plasmon is taken as the first energy at which ε₁ rises through zero with an ε₂ under 2, or under 5 if that zero is sharp. The strongest peak of energy loss can lie far higher. Over 8 eV ε₁ often grazes zero, so the plasmon can be many eV wide, and another zero could have counted. Its energy hasn't been tested against measurement."], "values": {"unscreened_plasma_energy_of_free_electrons_eV": 3.14, "least_unscreened_plasma_energy_over_polarisations_eV": 2.29, "polarisation_of_plasmon_and_onset": "along b", "lowest_plasmon_eV": 17.07, "interband_onset_eV": null, "reflectance_percent": {"450 nm": 54, "550 nm": 54, "633 nm": 53, "650 nm": 54}, "permittivity_at_633_nm": {"ε1": 6.6, "ε2": 24}, "interband_ε2": {"0.5 eV": 64, "0.75 eV": 40, "1 eV": 31, "1.25 eV": 21, "1.5 eV": 22, "2 eV": 25, "3 eV": 16, "5 eV": 10}, "colour_CIELAB": {"L*": 79, "a*": -1, "b*": 0, "C*": 1}, "sunlight_absorbed_by_an_opaque_piece_percent": 45, "daylight_through_a_10_nm_film_percent": 19, "width_of_hyperbolic_range_eV": 0.0, "absorption_of_a_small_sphere_in_water_um2_per_um3": {"400 to 700 nm": 12, "700 to 1350 nm": 4.7}, "mean_interband_ε2_from_800_to_2500_nm": 33}, "structure": {"cell": {"a": 4.002, "b": 3.637, "c": 10.231}, "sites": [["Zr", "2a", 0, 0, 0], ["Zr", "2b", 0.5, 0, 0.289], ["Rh", "2a", 0, 0, 0.7305], ["As", "2b", 0.5, 0, 0.5624]], "relaxed_in": "r²SCAN", "starting_structure": "a calculated one from the Alexandria database"}, "ground_state": {"method": "r²SCAN", "program": "dft", "energy_above_hull_meV_per_atom": 87, "magnetic_order": "none"}, "notes_on_the_results": {"notes": ["The free electrons' plasma energy is 3.14 eV (3.3 along a, 3.6 along b and 2.3 along c). The plasmon is given for light polarised along b, where the crystal conducts best. That polarisation's ε₁ first rises through zero at 0.88 eV, but with an ε₂ of 28 that is too damped to count as a plasmon. The lowest zero that is sharp, or has little loss, is the plasmon at 17.07 eV.", "Up to 8 eV, the mean ε₂ of the transitions between bands has a local peak of 28 at 1.8 eV. For light polarised along b, the ε₂ of the transitions between bands is already over 1 at 0.3 eV, the lowest energy that is looked at, so no onset is given. A clear window, in which it stays under 1 just above the plasmon, is looked for only where the plasmon lies under 5 eV.", "At 633 nm, depending on the polarisation, it reflects 54% along a, 57% along b and 49% along c, a contrast of 8 points.", "The absorption of a small sphere of it in water has no strong, clear peak between 0.5 and 5 eV, but rises to 47 μm² per μm³ by 5 eV. The sphere's plasmon needs ε₁ near −3.5 and a small ε₂.", "From 2.11 eV to 3.68 eV, ε₁ is negative for one polarisation and positive for another, and that is the widest of several such stretches. But to count as hyperbolic it has to be larger in size than ε₂ in both, and no such range is 0.05 eV wide. Within that stretch it comes nearest at 3.42 eV, where ε is −2.9 + 14i along a, 2.6 + 13i along b and 0.53 + 15i along c."]}, "run_times": {"this_property": ["r²SCAN single point with independent-particle optics (4 atoms, 864 k-points, 432-point k-mesh for the optics, 67 bands, k·p interpolation between the k-points): 1.8 min on 4 vCPUs (Intel Xeon)."]}}